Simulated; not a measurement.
{"step": "Mo((CH3)3CN)(N(CH3)2)* → Mo((CH3)3CN)* + N(CH3)2*", "face": "Mo(321)", "about": "Part of a network of reactions for the thermal atomic layer deposition of Mo on itself. The slab was cut from the crystal at rev-vdW-DF2's lattice (a = 3.149 Å), and is 8.2 Å thick, with its lowest 45% of atoms held. It has narrow (110) terraces, between close-packed steps. In rev-vdW-DF2's tests of this slab with Cl, CO and an adatom, a finer k-mesh than the energies' moved an energy of adsorption by up to 0.02 eV (0.9%), a wider cell (where the site was the same) by 0.010 eV (0.5%), and more held layers by 0.007 eV (0.4%), where the percentages are of those energies' mean size.", "method": "Plane-wave PAW DFT in our DFT code. rev-vdW-DF2 made the structures and vibrations, from starts that learned potentials proposed, and r²SCAN+rVV10, optB88-vdW and RPBE are single points on those structures. optB88-vdW is close kin to rev-vdW-DF2, so their agreement shows little, and RPBE has no dispersion, so it binds large fragments too weakly. A star marks what is adsorbed. Each fragment is alone in its cell on a clean face, where a film that grows is crowded and rough. Energies are electronic, with no zero-point energy unless they say so. The slab is Mo66, with its lowest 30 atoms held, in a cell of 1.11 nm² by 27.5 Å, with a dipole correction. Its k-mesh is 2×2 shifted for structures and 3×3 for energies, which are extrapolated from a Gaussian smearing of 0.2 eV. Each energy had a search for lower electronic states. rev-vdW-DF2's also tested for a magnet, and the other methods have spin only where it found one. Wavenumbers are with the slab held still, so by the reduced mass the stretch of a bond to one of its atoms is too low, by up to about half where that atom is much the lighter. Reactants and products are each at their lowest found, and apart, from runs that aren't among those timed here. Atoms count as bonded within 1.22 times the sum of their covalent radii plus 0.1 Å, and hollows of different stacking aren't told apart.", "search": "The learned potential PET-MAD began 18 scans and 40 guesses with the bonds half made, and refined the lowest, which it also tried at 24 other places. Another learned potential climbed from 32 copies of the lowest tops. DFT tried 3 of the lowest paths, and a lower one may exist. Moves between sites and conformers are taken to be faster than the step. One calculator jumped between all these structures, which is the likely cause of any warning on its trajectory's energy.", "known_errors": ["Against 15 barriers of small molecules on Ru, Rh, Ir and NiAl, derived from measurements (three are those of functionals that match molecular beams, one of them RPBE), the mean absolute error was 0.41 eV (46% of the mean size) in rev-vdW-DF2, 0.50 (55%) in r²SCAN+rVV10, 0.35 (39%) in optB88-vdW and 0.16 (18%) in RPBE. On average rev-vdW-DF2 put the 7 from the gas 0.56 eV (77%) too low, the 5 splittings on the surface 0.29 eV (31%) too low and the 3 recombinations 0.28 eV (22%) too high. In rev-vdW-DF2, 29 differences between them of over 0.2 eV (0.87 on average) were 58% off, and 86% had the right sign. So rev-vdW-DF2 missed our pass mark (0.2 eV and 25%, with differences under 50% off and 85% right in sign). RPBE met it. Trends between faces are barely tested. No measured case had a halogen, a precursor or a large ligand, or was on Mo or a silicide.", "In all 26 whole reactions that were checked against tabulated enthalpies (of metal halides, carbonyls and RuO₄), all four methods put the way from the gaseous precursor to the film too far uphill, by a mean 1.6 to 1.9 eV a molecule (47% to 57% of the mean size). Their spread doesn't show this error, and how it's shared among the steps is unknown.", "A random 162 steps were searched again on PET-MAD alone, about three times as hard and from another seed. In rev-vdW-DF2 its top was over 0.1 eV lower (about 14% of a typical barrier) in 24, and that much higher in 11. Only 10 of the lower ones were converged saddles that lead to the products, and those were at most 0.5 eV lower.", "As a test of the program alone, VASP made r²SCAN+rVV10 single points on the same structures for 1099 steps of smaller fragments without spin. Its barriers differed from our DFT code's by a mean 0.004 eV (0.6% of their mean size), and by at most 0.03."], "outcome": "The top is a saddle that was converged on DFT's forces, with a negative curvature along its mode. DFT relaxations from its two sides gave the structures before and after it. Those could stop at 0.05 eV/Å, so either may be a shelf and no true minimum.", "top_above_the_reactants_eV": {"rev-vdW-DF2": 0.86, "r²SCAN+rVV10": 0.89, "optB88-vdW": 0.84, "RPBE": 0.92, "range": "0.08 eV, 9% of their mean size (0.05 eV without RPBE)"}, "reaction_energy_eV": {"rev-vdW-DF2": -0.36, "r²SCAN+rVV10": -0.35, "optB88-vdW": -0.42, "RPBE": -0.75, "range": "0.40 eV, 85% of their mean size (0.07 eV without RPBE)", "signs": "agree"}, "rates": {"about": "By transition-state theory, at kT/h over the highest in free energy of the top and the two sides, with no tunnelling, diffusion or count of equivalent paths. Where two fragments meet, a constant is per site, and is to be multiplied by both coverages. The adsorbate's atoms vibrate harmonically on a rigid slab, with imaginary modes and those under 50 cm⁻¹ raised to that, which understates the entropy of what is loosely bound.", "°C": [200, 300, 400], "forward": {"rev-vdW-DF2_zero_point_change_to_the_top_eV": -0.03, "rev-vdW-DF2_prefactor_over_the_top_at_300_°C_per_s": "2.4e+13", "log10_rate_constant_per_s": {"rev-vdW-DF2": [4.4, 6.1, 7.2], "r²SCAN+rVV10": [4.1, 5.8, 7.0], "optB88-vdW": [4.7, 6.2, 7.3], "RPBE": [3.9, 5.6, 6.8], "range": [0.8, 0.6, 0.5], "range_without_RPBE": [0.6, 0.4, 0.3]}}, "backward": {"rev-vdW-DF2_zero_point_change_to_the_top_eV": -0.07, "rev-vdW-DF2_prefactor_over_the_top_at_300_°C_per_s": "3.2e+12", "log10_rate_constant_per_s": {"rev-vdW-DF2": [0.2, 2.3, 3.9], "r²SCAN+rVV10": [0.0, 2.2, 3.8], "optB88-vdW": [-0.2, 2.0, 3.6], "RPBE": [-4.6, -1.6, 0.6], "range": [4.8, 3.9, 3.3], "range_without_RPBE": [0.4, 0.3, 0.3]}}}, "in_rev-vdW-DF2": {"apart": {"Mo((CH3)3CN)(N(CH3)2)*": "Mo to 6 Mo; N to 3 Mo; N to 1 Mo", "Mo((CH3)3CN)*": "Mo to 6 Mo; N to 2 Mo", "N(CH3)2*": "N to 2 Mo"}, "along_the_path": {"before": {"eV_against_the_top_on_the_structures_mesh": -0.47, "parting_Mo1–N20_Å": 2.18, "bonded": "Mo to 6 Mo; N to 3 Mo; N to 1 Mo"}, "top": {"eV_against_the_top_on_the_structures_mesh": 0.0, "parting_Mo1–N20_Å": 2.73, "bonded": "Mo to 6 Mo; N to 3 Mo; N to 1 Mo"}, "after": {"eV_against_the_top_on_the_structures_mesh": -0.64, "parting_Mo1–N20_Å": 3.73, "bonded": "Mo to 6 Mo; N to 3 Mo; N to 2 Mo"}}, "at_the_top": {"bonds_to_the_slab_Å": {"Mo1–Mo(s)": [2.42, 2.56, 2.66, 2.94, 2.98, 3.08], "N15–Mo(s)": [2.17, 2.2, 2.4], "N20–Mo(s)": [2.09]}, "own_bonds_Å": {"C2–C6": 1.53, "C6–C7": 1.54, "C6–C11": 1.53, "Mo1–N15": 2.17, "C6–N15": 1.5, "C16–N20": 1.47, "N20–C21": 1.47}, "bader_charge_e": -1.17, "bader_charges_e": {"Mo1": 0.36, "C2": -0.02, "C6": 0.34, "C7": -0.03, "C11": 0.01, "N15": -1.24, "C16": 0.29, "N20": -1.11, "C21": 0.3}, "work_function_eV": {"clean": 4.45, "with_it": 3.29}, "d_band_centre_of_the_bonded_atoms_when_clean_eV": -0.19, "largest_move_of_a_slab_atom_Å": 0.16, "wavenumbers_cm-1": "153i 51 60 69 76 112 117 123 157 178 180 202 212 226 236 248 261 281 295 313 353 368 456 471 476 528 743 863 878 888 890 915 988 992 1015 1057 1097 1104 1132 1185 1195 1199 1312 1331 1357 1374 1394 1398 1400 1403 1414 1417 1424 1426 1440 1444 1454 2801 2807 2814 2859 2873 2873 2912 2918 2947 2961 2969 2971 2981 2995 3011", "structure_Å": "Mo1 0.00 0.00 0.72; C2 1.19 3.61 2.74; H3 2.13 4.06 2.37; H4 1.12 3.85 3.82; H5 0.32 4.10 2.25; C6 1.15 2.10 2.49; C7 -0.16 1.55 3.09; H8 -0.21 0.44 3.02; H9 -1.04 1.98 2.59; H10 -0.23 1.76 4.17; C11 2.36 1.43 3.16; H12 2.33 1.57 4.25; H13 3.29 1.86 2.77; H14 2.38 0.35 2.93; N15 1.16 1.82 1.01; C16 1.52 -2.45 2.43; H17 2.22 -2.12 1.65; H18 1.82 -3.46 2.78; H19 1.62 -1.78 3.31; N20 0.15 -2.45 1.92; C21 -0.78 -2.79 3.01; H22 -1.81 -2.85 2.64; H23 -0.74 -2.03 3.81; H24 -0.52 -3.78 3.45; Mo(s) -0.95 0.21 -1.50; Mo(s) 1.06 -1.69 -1.45; Mo(s) 2.06 0.68 -0.64; Mo(s) -0.01 2.66 -0.62; Mo(s) -2.93 -0.62 0.00; Mo(s) -0.91 -2.42 0.12; Mo(s) 2.94 3.06 -0.01"}}, "doubts": ["Some of these results are doubtful; see the notes after them."], "notes_on_the_results": {"doubts": ["Mo((CH3)3CN)(N(CH3)2)* has a ligand that touches its Mo only by another atom than the usual N, which is 3.60 Å away."]}, "run_times": ["a search for a fragment's poses with the learned potential PET-MAD (90 atoms): 854 s on 16 vCPUs (Intel Xeon).", "a search for a step's saddles with the learned potential PET-MAD (90 atoms): 1,104 s on 16 vCPUs (AMD EPYC).", "rev-vdW-DF2 search for a saddle and its ends in our DFT code, with the learned potential PET-MAD choosing the steps (90 atoms): 1,004 s on 16 vCPUs (AMD EPYC).", "rev-vdW-DF2 relaxation of a slab in our DFT code (66 atoms): 29 s on 16 vCPUs (AMD EPYC).", "rev-vdW-DF2 single point on a slab in our DFT code, with a search for lower electronic states, 3 runs (66 to 90 atoms): 27 to 373 s each on 16 vCPUs (AMD EPYC).", "r²SCAN+rVV10 single point on a slab in our DFT code, with a search for lower electronic states, 2 runs (66 to 90 atoms): 185 to 674 s each on 16 vCPUs (AMD EPYC, Intel Xeon).", "optB88-vdW single point on a slab in our DFT code, with a search for lower electronic states, 2 runs (66 to 90 atoms): 40 to 279 s each on 16 vCPUs (AMD EPYC, Intel Xeon).", "RPBE single point on a slab in our DFT code, with a search for lower electronic states, 2 runs (66 to 90 atoms): 35 to 56 s each on 16 vCPUs (AMD EPYC).", "searches for saddles and their ends with a learned potential, and not DFT (90 atoms): 25 s on one shared H100.", "rev-vdW-DF2 force constants of an adsorbate by finite differences in our DFT code, 4 runs (90 atoms): 727 to 1,038 s each on 16 vCPUs (AMD EPYC)."]}